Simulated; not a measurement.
{"formula": "KAgMn2Br6", "space_group": "C2/c", "property": "relaxed structure and formation energy", "method": {"name": "r²SCAN+U+rVV10 (U = 1.7 eV on Mn)", "program": "dft", "known_error": "On oxides and halides with a U in our tests, it missed measured formation enthalpies by 0.03 eV per atom and volumes by 2% on average. Its competing phases and elements may have used any of our builds. Put on one zero, their energies agreed within 0.13 meV per atom in nine of ten, but about one magnetic run in fifty ended in another state."}, "notes": ["A learned potential took the relaxation's first steps, and DFT finished it. No distortion of lower symmetry was looked for, except any that an order of spins or orbitals brings, so the crystal may be unstable against one.", "The hull is built from a list of measured and predicted phases of these elements, in the same method. Most of those were relaxed by a learned potential and then loosely by DFT, which in a few left the potential's cell as it was.", "The energies of the metals with a U, and of O₂, F₂ and Cl₂, each have a shift that is fitted to measured formation enthalpies.", "A label such as Br1 counts that element's sites, in the structure's order.", "The formation energy is relative to bcc K, fcc Ag, Mn's fitted energy and solid Br₂.", "Our list of phases has no other structure of this formula, so none was compared.", "In our tests on five chlorides and bromides, the gap in r²SCAN with a U was up to 1.5 eV too narrow.", "r²SCAN+U+rVV10 can choose the wrong magnetic order, or give one to a crystal that really has none."], "caution": "Some of these results are doubtful; see the notes after them.", "structure": {"cell": {"a": 14.282, "b": 12.227, "c": 7.75, "beta": 110.48}, "sites": [["K", "4e", 0, 0.1433, 0.25], ["Ag", "4e", 0, 0.7809, 0.25], ["Mn", "8f", 0.1886, 0.4349, 0.2274], ["Br", "8f", 0.1251, 0.0613, 0.6566], ["Br", "8f", 0.1401, 0.2559, 0.0649], ["Br", "8f", 0.121, 0.4117, 0.4932]], "relaxed_in": "r²SCAN+U+rVV10 (U = 1.7 eV on Mn)", "before_relaxation": {"source": "a calculated one from the Alexandria database", "space_group": "C2/c", "cell": {"a": 14.383, "b": 13.877, "c": 7.832, "beta": 110.53}, "sites": [["K", "4e", 0, 0.1192, 0.25], ["Ag", "4e", 0, 0.7742, 0.25], ["Mn", "8f", 0.1904, 0.4261, 0.2042], ["Br", "8f", 0.1244, 0.0755, 0.6795], ["Br", "8f", 0.1274, 0.2637, 0.0779], ["Br", "8f", 0.1299, 0.4392, 0.4743]]}}, "values": {"formation_energy_eV_per_atom": -1.156, "energy_above_hull_meV_per_atom": 95, "band_gap_eV": 3.18, "gap_is_direct": true, "least_direct_gap_eV": 3.18, "density_g_per_cm3": 3.86, "volume_Å3_per_atom": 31.7, "magnetic_order": "antiferromagnetic", "kind_of_order_is_decided_in_this_method": true, "net_moment_μB_per_formula_unit": 0.0, "dimensions_of_bonding": 3, "is_polar": false, "nearest_neighbours_Å": {"Mn–Br": 2.49, "Ag–Br": 2.6, "K–Br": 3.16}, "neighbours": {"K": "8 Br (6 at 3.16 to 3.30 and 2 at 3.88 Å)", "Ag": "4 Br (2 at 2.60 and 2 at 2.89 Å) [AgBr₄, with angles of 91, 96, 103 and 160°]", "Mn": "4 Br at 2.49 to 2.58 Å [MnBr₄ tetrahedron, angles 101 to 120°]", "Br1": "1 Mn at 2.49 Å, 1 Ag at 2.89 Å and 2 K at 3.19 and 3.30 Å", "Br2": "1 Mn at 2.50 Å, 1 Ag at 2.60 Å (Mn–Br–Ag 128°) and 1 K at 3.16 Å", "Br3": "2 Mn at 2.55 and 2.58 Å (109° apart) and 1 K at 3.88 Å"}, "shortest_distances_of_other_pairs_Å": {"K–Ag": 3.98}, "lowest_mixture_of_other_formulas": [{"formula": "KMnBr3", "space_group": "Pnma", "share_of_atoms": 0.5, "formation_energy_eV_per_atom": -1.572, "structure_is_from": "the Materials Project"}, {"formula": "MnBr2", "space_group": "P-3m1", "share_of_atoms": 0.3, "formation_energy_eV_per_atom": -1.259, "structure_is_from": "the Materials Project"}, {"formula": "AgBr", "space_group": "Fm-3m", "share_of_atoms": 0.2, "formation_energy_eV_per_atom": -0.436, "structure_is_from": "the Materials Project"}], "energy_above_that_mixture_meV_per_atom": 95}, "notes_on_the_results": {"notes": ["The crystal's relaxation moved far from the starting structure.", "Through its 4 Br, Ag shares corners with 4 Mn. Through its 4 Br, Mn shares corners with 2 Ag and 2 Mn (Mn–Br–Mn 109°). That count leaves out K.", "Occupations of the d shells' natural orbitals, out of 1 for each spin, with U = 1.7 eV on Mn: Mn, majority 1.00 × 4, 0.99 and minority 0.08 × 2, 0.06, 0.03 × 2.", "The band gap is direct, at Γ."]}, "run_times": {"relaxation_and_ground_state": ["The learned potential PET-OMat, first guess at the structure, which DFT may not use (20 atoms): 10 s on 4 vCPUs (AMD EPYC).", "r²SCAN+U+rVV10 single point, 14 runs (spin-polarised): from 7 s (40 atoms, 6 k-points, light settings) to 61 s (20 atoms, 75 k-points) on 16 vCPUs, summing to 4.7 min.", "r²SCAN+U+rVV10 single point, 3 runs (20 atoms, 12 k-points, spin-polarised, light settings): 28 to 38 s each on 4 vCPUs (Intel Xeon), summing to 97 s.", "r²SCAN+U+rVV10 relaxation, 2 runs (20 atoms, 18 k-points, spin-polarised): 17 s (2 steps) and 20 s (10 steps) on 16 vCPUs.", "r²SCAN+U+rVV10 single point with band energies, 2 runs (20 atoms, 75 k-points, spin-polarised): 19 s (bands at 5 k-points) and 37 s (bands at 50 k-points) on 16 vCPUs (AMD EPYC).", "Together these used 1.8 vCPU-hours."]}}